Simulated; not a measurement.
{"formula": "BaAlIO6", "space_group": "P312", "property": "refractive index and optical absorption", "method": {"name": "r²SCAN by independent particles, moved to HSE06's gap, without excitons, local fields, phonons or spin–orbit coupling", "program": "dft", "known_error": "In our tests on 54 crystals with direct gaps over 1.2 eV, it missed the refractive index measured below the gap by 3% on average, while Abbe numbers were about a quarter too high, and absorption near the edge was often only half the measured."}, "notes": ["If p, d or f levels of I form a band edge, spin–orbit coupling mixes them, which can brighten a weak or forbidden transition, though not one that parity forbids, and can shrink the spread between polarisations.", "The remaining notes are on the crystal's structure and ground state.", "The gap in r²SCAN is typically 20 to 30% too narrow, by our tests."], "values": {"refractive_index_at_long_wavelengths": 1.76, "electronic_permittivity": 3.11, "refractive_index_at_589_nm": 1.79, "refractive_index_at_589_nm_by_polarisation": {"across c": 1.79, "along c": 1.77}, "birefringence_at_long_wavelengths": 0.014, "birefringence_at_589_nm": 0.016, "abbe_number": 47, "onset_of_direct_absorption_at_1_per_μm_eV": 5.32, "onset_above_band_gap_eV": 0.55, "onset_of_direct_absorption_at_10_per_μm_eV": 5.65, "direct_absorption_at_589_nm_per_μm": 0, "efficiency_of_an_ideal_solar_cell_0.5_μm_thick_by_direct_absorption_percent": 0.0}, "structure": {"cell": {"a": 5.065, "c": 5.833}, "sites": [["Ba", "1a", 0, 0, 0], ["Al", "1d", "1/3", "2/3", 0.5], ["I", "1f", "2/3", "1/3", 0.5], ["O", "6l", 0.3882, 0.0044, 0.6831]], "relaxed_in": "r²SCAN", "starting_structure": "a calculated one, made by putting other elements into a structure from the Materials Project or the Crystallography Open Database and relaxing it with the learned potential PET-OMat"}, "ground_state": {"method": "r²SCAN", "program": "dft", "energy_above_hull_meV_per_atom": 0, "magnetic_order": "none"}, "notes_on_the_results": {"notes": ["Every transition is moved up by 1.20 eV, which makes the least direct gap 4.91 eV, as in HSE06. The band gap in HSE06 is 4.78 eV, and without phonons nothing is absorbed between the two.", "The transition across r²SCAN's least direct gap, at Γ, is weak: its Kane energy 2|p|²/m is 0.04 eV, as a mean over polarisations (0.06 across c and 0.00 along c). That is summed over the 2 transitions within about 0.03 eV of the lowest. The first transition at that point whose mean Kane energy is 1 eV or more lies 0.61 eV higher.", "Direct absorption that is under 1 per μm, but can still matter in a thick piece, begins at the least direct gap of 4.91 eV.", "Some polarisation reaches 1 per μm at 5.17 eV, and at 5.39 eV all of them do, a spread of 0.22 eV. By axis, it is first reached at 5.39 eV across c and 5.17 eV along c.", "Up to 12 eV, the mean ε₂, smoothed by 0.1 eV, has peaks of 2.0 at 6.4 eV, 1.6 at 8.5 eV and 5.8 at 10.9 eV.", "The onsets share the error of HSE06's gap. In our tests on crystals other than halides to which it gave 4 to 6 eV, HSE06 missed 14 measured band gaps by 0.4 eV on average, nearly always too narrow, and 28 edges of absorption by as much, either way."]}, "run_times": {"this_property": ["HSE06 single point with band energies (9 atoms, 4×4×4 k-mesh, bands at 1 k-point): 12 s on 16 vCPUs (Intel Xeon).", "r²SCAN single point with independent-particle optics (9 atoms, 150 k-points, 75-point k-mesh for the optics, 67 bands, k·p interpolation between the k-points): 24 s on 4 vCPUs (Intel Xeon).", "r²SCAN single point with independent-particle optics (9 atoms, 150 k-points, 1 k-point for the optics, 22 empty bands): 12 s on 4 vCPUs (Intel Xeon).", "Together these used 5.6 vCPU-minutes."]}}